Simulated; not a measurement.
{"formula": "Al2SiO4F2", "space_group": "Pnma", "property": "vacancy", "of": {"defect": "Al vacancy", "charge": 0}, "method": {"name": "r²SCAN supercell, relaxed in a fixed cell", "program": "dft", "known_error": "In 25 pure metals the vacancy's energy was 0.3 eV from the measured one on average and up to 1.1 eV off, and five vacancies other than O's in compounds with a gap were 0.2 to 1.1 eV too low; no alloy or metallic compound was checked, and of magnetic compounds only two oxides, whose O vacancies were 0.3 and 0.9 eV too high."}, "notes": ["It is in a supercell of 108 atoms that repeats every 9.6 Å.", "In the compound the chemical potential of Al is at most its element's, and wherever it is lower, the vacancy costs less by as much.", "Only the neutral defect was calculated, though in a crystal with a gap a charged one may cost less.", "The remaining notes are on the crystal's structure and ground state.", "The gap in r²SCAN is typically 20 to 30% too narrow, by our tests."], "caution": "Some of these results are doubtful; see the notes after them.", "values": {"formation_energy_with_its_atom_put_in_its_element_eV": 15.38, "the_same_with_no_atom_moved_eV": 16.1, "element_as": "fcc Al (space group Fm-3m)", "change_of_net_moment_muB": 3.0}, "structure": {"cell": {"a": 8.796, "b": 8.392, "c": 4.652}, "sites": [["Al", "8d", 0.1306, 0.0829, 0.0966], ["Si", "4c", 0.4402, 0.25, 0.8976], ["O", "4c", 0.0317, 0.25, 0.296], ["O", "4c", 0.2559, 0.25, 0.9578], ["O", "8d", 0.0108, 0.5922, 0.2107], ["F", "8d", 0.2476, 0.5569, 0.9023]], "relaxed_in": "r²SCAN", "starting_structure": "a measured one from the Crystallography Open Database"}, "ground_state": {"method": "r²SCAN", "program": "dft", "energy_above_hull_meV_per_atom": 0, "magnetic_order": "none"}, "notes_on_the_results": {"notes": ["Relaxing moves the nearest atoms: 2 F by 0.02 Å inwards on average; 4 O by 0.08 to 0.18 Å outwards.", "The crystal's gap in r²SCAN is 6.93 eV, and the vacancy leaves 3.0 empty states in it, about 0.6 eV above the valence band. Its filled levels lie up to about 0.2 eV above the valence band.", "Many real oxides, nitrides and halides trap a hole on one or two anions beside a cation's vacancy, and a functional without exact exchange tends to spread it. So such a vacancy's empty levels may lie much deeper in the gap, and nothing here shows that it is a shallow acceptor.", "A learned potential (PET-OMat) gave DFT its first guess, and found no other low minimum by pushing the atoms around this vacancy. Eight further starting structures for DFT had a new bond between two of the vacancy's anions, or one anion moved into the empty site. Those gave no clearly lower form. Also relaxed: the same site from a starting structure with an anion in the empty site, 1.26 eV higher (its largest move is O's 0.88 Å, its shortest new contact is O–O at 1.53 Å and its highest filled level lies about 0.5 eV above the valence band); the same site from a starting structure with an anion in the empty site, 1.47 eV higher (its largest move is O's 1.56 Å, its shortest new contact is O–O at 1.40 Å and its highest filled level lies about 0.9 eV above the valence band); the same site from a starting structure with an anion in the empty site, 1.61 eV higher (its largest move is O's 1.73 Å, its shortest new contact is O–O at 1.33 Å and its highest filled level lies about 0.6 eV above the valence band); the same site from a starting structure with an anion in the empty site, 1.79 eV higher."]}, "run_times": {"this_property": ["The learned potential PET-OMat, relaxations of a supercell with a vacancy (107 atoms, 1 defect position): 2.5 min on 16 vCPUs (AMD EPYC).", "r²SCAN relaxation in a fixed cell, 19 runs (8 k-points): from 44 s (107 atoms, 8 steps) to 4.5 min (107 atoms, spin-polarised, 17 steps) on 16 vCPUs, summing to 44 min.", "r²SCAN single point, 25 runs (107 atoms, spin-polarised): from 28 s (8 k-points) to 2.1 min (18 k-points) on 16 vCPUs, summing to 25 min.", "r²SCAN single point, 2 runs (36 atoms): 8 s (24 k-points) and 13 s (54 k-points) on 4 vCPUs (AMD EPYC).", "Together these used 19 vCPU-hours.", "Its runs, timed or not, include those on the perfect crystal, but not any shared ones behind its element's energy."]}}